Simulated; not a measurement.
{"series": "recombinative desorption, as the top layers change (reaction: Cl* + H* → HCl(g); crystal: Si; face: (001)-2×1; cover of the other sites: H; site: the two atoms of one dimer)", "what_changes": "the top layers", "about": "These values are gathered from the members' own records, and the series may have further members that aren't given here. A pair of members is compared in the methods that have both. The methods disagree on it if two put it in opposite orders, each by more than any stated margin, and it's otherwise too close to tell if one is within that margin. Signs are counted likewise. A percentage is null where the mean size is within the margin. Agreement between methods doesn't show that they're right.", "quantities": [{"quantity": "the barrier from the lowest earlier minimum on the surface to the saddle, in eV", "methods_and_checks": ["Plane-wave PAW DFT on slabs in the DFT code, with no zero-point terms. A learned potential proposed the structures, r²SCAN+rVV10 converged them, and any other method is a single point on those. This sort of step missed our check against measurements. Against 6 measured barriers to the desorption of H₂ from Si, Ge and diamond, and of HCl and HBr from Ge, with zero-point terms added and the lowest of our mechanisms for each, r²SCAN+rVV10 was off by 0.33 eV on average (15% of their mean size), and too high in 4. On the same structures the error was 0.34 eV (15%) in HSE06-D3(BJ), 0.43 eV (19%) in rev-vdW-DF2, 0.49 eV (21%) in RPBE. Of 8 differences over 0.3 eV between those cases, r²SCAN+rVV10 had the right sign in 8, and was off by 0.63 eV (39%) on average. Most of the references rest on desorption peaks with an assumed prefactor, and are uncertain by about 15%. The largest misses, on diamond, are each for one mechanism. RPBE has no dispersion term, so can put a state that dispersion binds, as it does a large adsorbed molecule, far too high. The methods' agreement is therefore also counted without it. A value “on a cluster” is a hybrid's on the slab, corrected to the named method on a cluster that is cut from it, and so isn't independent of that hybrid's."], "members": [{"member": "the crystal's own, at the two atoms of one dimer (Si–Cl and Si–H)", "note": "The path rises with no saddle."}, {"member": "with its top layer of Ge, at the two atoms of one dimer (Ge–Cl and Ge–H)", "note": "The path rises with no saddle."}, {"member": "with its top three layers of Ge, at the two atoms of one dimer (Ge–Cl and Ge–H)", "r²SCAN+rVV10": 1.81, "HSE06-D3(BJ)": 1.81, "rev-vdW-DF2": 1.51, "RPBE": 1.53, "ωB97M-V on a cluster": 2.0}, {"member": "with its top two layers of Ge, at the two atoms of one dimer (Ge–Cl and Ge–H)", "r²SCAN+rVV10": 1.83, "HSE06-D3(BJ)": 1.82, "rev-vdW-DF2": 1.53, "RPBE": 1.55, "ωB97M-V on a cluster": 2.01}], "agreement": {"margin": 0.03, "all methods but RPBE and ωB97M-V on a cluster": {"on_each_member's_sign": {"agree": 2, "disagree": 0}, "on_each_pair's_order": {"agree": 0, "disagree": 0, "too_close_to_tell": 1}}, "all methods": {"on_each_member's_sign": {"agree": 2, "disagree": 0}, "on_each_pair's_order": {"agree": 0, "disagree": 0, "too_close_to_tell": 1}}, "HSE06-D3(BJ) against r²SCAN+rVV10": {"on_each_member's_sign": {"agree": 2, "disagree": 0}, "on_each_pair's_order": {"agree": 0, "disagree": 0, "too_close_to_tell": 1}, "mean_difference": -0.005, "mean_absolute_difference_as_percent_of_the_mean_size": 0.3, "mean_absolute_difference_in_changes_between_members_as_percent_of_their_mean_size": null}, "rev-vdW-DF2 against r²SCAN+rVV10": {"on_each_member's_sign": {"agree": 2, "disagree": 0}, "on_each_pair's_order": {"agree": 0, "disagree": 0, "too_close_to_tell": 1}, "mean_difference": -0.3, "mean_absolute_difference_as_percent_of_the_mean_size": 16.5, "mean_absolute_difference_in_changes_between_members_as_percent_of_their_mean_size": null}, "RPBE against r²SCAN+rVV10": {"on_each_member's_sign": {"agree": 2, "disagree": 0}, "on_each_pair's_order": {"agree": 0, "disagree": 0, "too_close_to_tell": 1}, "mean_difference": -0.28, "mean_absolute_difference_as_percent_of_the_mean_size": 15.4, "mean_absolute_difference_in_changes_between_members_as_percent_of_their_mean_size": null}, "ωB97M-V on a cluster against r²SCAN+rVV10": {"on_each_member's_sign": {"agree": 2, "disagree": 0}, "on_each_pair's_order": {"agree": 0, "disagree": 0, "too_close_to_tell": 1}, "mean_difference": 0.185, "mean_absolute_difference_as_percent_of_the_mean_size": 10.2, "mean_absolute_difference_in_changes_between_members_as_percent_of_their_mean_size": null}}}, {"quantity": "the largest rise on the whole way from the reactants to the products, any desorption included, in eV", "methods_and_checks": ["Plane-wave PAW DFT on slabs in the DFT code, with no zero-point terms. A learned potential proposed the structures, r²SCAN+rVV10 converged them, and any other method is a single point on those. This sort of step missed our check against measurements. Against 6 measured barriers to the desorption of H₂ from Si, Ge and diamond, and of HCl and HBr from Ge, with zero-point terms added and the lowest of our mechanisms for each, r²SCAN+rVV10 was off by 0.33 eV on average (15% of their mean size), and too high in 4. On the same structures the error was 0.34 eV (15%) in HSE06-D3(BJ), 0.43 eV (19%) in rev-vdW-DF2, 0.49 eV (21%) in RPBE. Of 8 differences over 0.3 eV between those cases, r²SCAN+rVV10 had the right sign in 8, and was off by 0.63 eV (39%) on average. Most of the references rest on desorption peaks with an assumed prefactor, and are uncertain by about 15%. The largest misses, on diamond, are each for one mechanism. RPBE has no dispersion term, so can put a state that dispersion binds, as it does a large adsorbed molecule, far too high. The methods' agreement is therefore also counted without it. A value “on a cluster” is a hybrid's on the slab, corrected to the named method on a cluster that is cut from it, and so isn't independent of that hybrid's."], "members": [{"member": "the crystal's own, at the two atoms of one dimer (Si–Cl and Si–H)", "note": "No saddle was found.", "r²SCAN+rVV10": 3.07, "CCSD(T) on a cluster": 2.99, "HSE06-D3(BJ)": 3.02, "rev-vdW-DF2": 2.82, "RPBE": 2.5, "ωB97M-V on a cluster": 3.12}, {"member": "with its top layer of Ge, at the two atoms of one dimer (Ge–Cl and Ge–H)", "note": "No saddle was found.", "r²SCAN+rVV10": 2.2, "CCSD(T) on a cluster": 2.2, "HSE06-D3(BJ)": 2.18, "rev-vdW-DF2": 1.87, "RPBE": 1.54, "ωB97M-V": 2.29}, {"member": "with its top three layers of Ge, at the two atoms of one dimer (Ge–Cl and Ge–H)", "r²SCAN+rVV10": 2.1, "HSE06-D3(BJ)": 2.08, "rev-vdW-DF2": 1.7, "RPBE": 1.53, "ωB97M-V on a cluster": 2.14}, {"member": "with its top two layers of Ge, at the two atoms of one dimer (Ge–Cl and Ge–H)", "r²SCAN+rVV10": 2.13, "HSE06-D3(BJ)": 2.1, "rev-vdW-DF2": 1.73, "RPBE": 1.55, "ωB97M-V on a cluster": 2.16}], "agreement": {"margin": 0.03, "all methods but CCSD(T) on a cluster and RPBE and ωB97M-V on a cluster": {"on_each_member's_sign": {"agree": 4, "disagree": 0}, "on_each_pair's_order": {"agree": 5, "disagree": 0, "too_close_to_tell": 1}}, "all methods": {"on_each_member's_sign": {"agree": 4, "disagree": 0}, "on_each_pair's_order": {"agree": 3, "disagree": 0, "too_close_to_tell": 3}}, "HSE06-D3(BJ) against r²SCAN+rVV10": {"on_each_member's_sign": {"agree": 4, "disagree": 0}, "on_each_pair's_order": {"agree": 5, "disagree": 0, "too_close_to_tell": 1}, "mean_difference": -0.03, "mean_absolute_difference_as_percent_of_the_mean_size": 1.3, "mean_absolute_difference_in_changes_between_members_as_percent_of_their_mean_size": 3.4}, "rev-vdW-DF2 against r²SCAN+rVV10": {"on_each_member's_sign": {"agree": 4, "disagree": 0}, "on_each_pair's_order": {"agree": 5, "disagree": 0, "too_close_to_tell": 1}, "mean_difference": -0.345, "mean_absolute_difference_as_percent_of_the_mean_size": 14.5, "mean_absolute_difference_in_changes_between_members_as_percent_of_their_mean_size": 17.4}, "RPBE against r²SCAN+rVV10": {"on_each_member's_sign": {"agree": 4, "disagree": 0}, "on_each_pair's_order": {"agree": 3, "disagree": 0, "too_close_to_tell": 3}, "mean_difference": -0.595, "mean_absolute_difference_as_percent_of_the_mean_size": 25.1, "mean_absolute_difference_in_changes_between_members_as_percent_of_their_mean_size": 9.4}, "ωB97M-V on a cluster against r²SCAN+rVV10": {"on_each_member's_sign": {"agree": 3, "disagree": 0}, "on_each_pair's_order": {"agree": 2, "disagree": 0, "too_close_to_tell": 1}, "mean_difference": 0.04, "mean_absolute_difference_as_percent_of_the_mean_size": 1.6, "mean_absolute_difference_in_changes_between_members_as_percent_of_their_mean_size": 2.1}, "CCSD(T) on a cluster against r²SCAN+rVV10": {"on_each_member's_sign": {"agree": 2, "disagree": 0}, "on_each_pair's_order": {"agree": 1, "disagree": 0}, "mean_difference": -0.04, "mean_absolute_difference_as_percent_of_the_mean_size": 1.5, "mean_absolute_difference_in_changes_between_members_as_percent_of_their_mean_size": 9.2}}}, {"quantity": "the reaction energy, in eV", "methods_and_checks": ["Plane-wave PAW DFT on slabs in the DFT code, with no zero-point terms. A learned potential proposed the structures, r²SCAN+rVV10 converged them, and any other method is a single point on those. This sort of step missed our check against measurements. Against 6 measured barriers to the desorption of H₂ from Si, Ge and diamond, and of HCl and HBr from Ge, with zero-point terms added and the lowest of our mechanisms for each, r²SCAN+rVV10 was off by 0.33 eV on average (15% of their mean size), and too high in 4. On the same structures the error was 0.34 eV (15%) in HSE06-D3(BJ), 0.43 eV (19%) in rev-vdW-DF2, 0.49 eV (21%) in RPBE. Of 8 differences over 0.3 eV between those cases, r²SCAN+rVV10 had the right sign in 8, and was off by 0.63 eV (39%) on average. Most of the references rest on desorption peaks with an assumed prefactor, and are uncertain by about 15%. The largest misses, on diamond, are each for one mechanism. RPBE has no dispersion term, so can put a state that dispersion binds, as it does a large adsorbed molecule, far too high. The methods' agreement is therefore also counted without it. A value “on a cluster” is a hybrid's on the slab, corrected to the named method on a cluster that is cut from it, and so isn't independent of that hybrid's."], "members": [{"member": "the crystal's own, at the two atoms of one dimer (Si–Cl and Si–H)", "r²SCAN+rVV10": 3.07, "CCSD(T) on a cluster": 2.99, "HSE06-D3(BJ)": 3.02, "rev-vdW-DF2": 2.82, "RPBE": 2.5, "ωB97M-V on a cluster": 3.12}, {"member": "with its top layer of Ge, at the two atoms of one dimer (Ge–Cl and Ge–H)", "r²SCAN+rVV10": 2.2, "CCSD(T) on a cluster": 2.2, "HSE06-D3(BJ)": 2.18, "rev-vdW-DF2": 1.87, "RPBE": 1.54, "ωB97M-V": 2.29}, {"member": "with its top three layers of Ge, at the two atoms of one dimer (Ge–Cl and Ge–H)", "r²SCAN+rVV10": 2.1, "HSE06-D3(BJ)": 2.08, "rev-vdW-DF2": 1.7, "RPBE": 1.38, "ωB97M-V on a cluster": 2.14}, {"member": "with its top two layers of Ge, at the two atoms of one dimer (Ge–Cl and Ge–H)", "r²SCAN+rVV10": 2.13, "HSE06-D3(BJ)": 2.1, "rev-vdW-DF2": 1.73, "RPBE": 1.42, "ωB97M-V on a cluster": 2.16}], "agreement": {"margin": 0.03, "all methods but CCSD(T) on a cluster and RPBE and ωB97M-V on a cluster": {"on_each_member's_sign": {"agree": 4, "disagree": 0}, "on_each_pair's_order": {"agree": 5, "disagree": 0, "too_close_to_tell": 1}}, "all methods": {"on_each_member's_sign": {"agree": 4, "disagree": 0}, "on_each_pair's_order": {"agree": 5, "disagree": 0, "too_close_to_tell": 1}}, "HSE06-D3(BJ) against r²SCAN+rVV10": {"on_each_member's_sign": {"agree": 4, "disagree": 0}, "on_each_pair's_order": {"agree": 5, "disagree": 0, "too_close_to_tell": 1}, "mean_difference": -0.03, "mean_absolute_difference_as_percent_of_the_mean_size": 1.3, "mean_absolute_difference_in_changes_between_members_as_percent_of_their_mean_size": 3.4}, "rev-vdW-DF2 against r²SCAN+rVV10": {"on_each_member's_sign": {"agree": 4, "disagree": 0}, "on_each_pair's_order": {"agree": 5, "disagree": 0, "too_close_to_tell": 1}, "mean_difference": -0.345, "mean_absolute_difference_as_percent_of_the_mean_size": 14.5, "mean_absolute_difference_in_changes_between_members_as_percent_of_their_mean_size": 17.4}, "RPBE against r²SCAN+rVV10": {"on_each_member's_sign": {"agree": 4, "disagree": 0}, "on_each_pair's_order": {"agree": 5, "disagree": 0, "too_close_to_tell": 1}, "mean_difference": -0.665, "mean_absolute_difference_as_percent_of_the_mean_size": 28.0, "mean_absolute_difference_in_changes_between_members_as_percent_of_their_mean_size": 16.8}, "ωB97M-V on a cluster against r²SCAN+rVV10": {"on_each_member's_sign": {"agree": 3, "disagree": 0}, "on_each_pair's_order": {"agree": 2, "disagree": 0, "too_close_to_tell": 1}, "mean_difference": 0.04, "mean_absolute_difference_as_percent_of_the_mean_size": 1.6, "mean_absolute_difference_in_changes_between_members_as_percent_of_their_mean_size": 2.1}, "CCSD(T) on a cluster against r²SCAN+rVV10": {"on_each_member's_sign": {"agree": 2, "disagree": 0}, "on_each_pair's_order": {"agree": 1, "disagree": 0}, "mean_difference": -0.04, "mean_absolute_difference_as_percent_of_the_mean_size": 1.5, "mean_absolute_difference_in_changes_between_members_as_percent_of_their_mean_size": 9.2}}}]}